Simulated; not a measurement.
{"formula": "HfS2", "space_group": "P-3m1", "property": "electronic permittivity and Born charges", "method": {"name": "HSE06 perturbation theory, with the ions held, on the structure from r²SCAN+rVV10", "program": "dft", "known_error": "In our tests of HSE06 on 19 crystals without moments, the electronic permittivity was typically 2% from the measured one, and at worst 35% too low."}, "notes": ["The indices and the reflectance, at normal incidence, hold well below the gap and above the vibrations, and the polarisability is by Clausius and Mossotti's relation. A single permittivity is a mean over directions, and the single index and the reflectance follow from the mean electronic permittivity. The principal indices are listed lowest first, and the birefringence is their spread.", "Tensors have x along a and y in the plane of a and b, and a Born tensor is that of the atom at its site's listed position, with a row for each direction of the field.", "The structure's stability wasn't tested in HSE06.", "The values leave out spin–orbit coupling.", "The remaining notes are on the crystal's structure and ground state.", "The gap in r²SCAN+rVV10 is typically 20 to 30% too narrow, by our tests."], "caution": "Some of these results are doubtful; see the notes after them.", "values": {"electronic_permittivity": 6.87, "refractive_index": 2.62, "principal_refractive_indices": [2.138, 2.833, 2.833], "birefringence": 0.695, "reflectance_below_the_gap": 0.2, "electronic_polarisability_Å3_per_formula_unit": 10.6, "electronic_permittivity_tensor": [[8.02, 0, 0], [0, 8.02, 0], [0, 0, 4.57]], "born_charges_e": [{"site": "Hf", "mean": 4.88, "tensor": [[6.34, 0, 0], [0, 6.34, 0], [0, 0, 1.95]]}, {"site": "S", "mean": -2.44, "tensor": [[-3.17, 0, 0], [0, -3.17, 0], [0, 0, -0.97]]}]}, "measured": ["Measured: electronic permittivity 6.2 (CdI2 type, in the basal plane, 298 K, infrared reflectance).", "Measured: electronic permittivity 6.2 (in the basal plane, infrared reflectivity).", "Measured: refractive index 2.49."], "structure": {"cell": {"a": 3.63, "c": 5.879}, "sites": [["Hf", "1a", 0, 0, 0], ["S", "2d", "1/3", "2/3", 0.2446]], "relaxed_in": "r²SCAN+rVV10", "starting_structure": "a calculated one from the Materials Project"}, "ground_state": {"method": "r²SCAN+rVV10", "program": "dft", "energy_above_hull_meV_per_atom": 0, "magnetic_order": "none"}, "notes_on_the_results": {"notes": ["Where the gap without exact exchange is narrow or closed, as it is here, HSE06's electronic permittivity can be far off.", "The remaining notes are on the crystal's structure and ground state.", "Only estimates put some other structures of this formula higher, so one may still be lower. They rest on stored DFT results in the DFT code's r²SCAN, shifted by a fit to the scale of the DFT code's r²SCAN+rVV10. Only the shift depends on structures that a learned potential relaxed."]}, "run_times": {"this_property": ["HSE06 single point (3 atoms, 75 k-points): 11 s on 16 vCPUs (AMD EPYC).", "HSE06 DFPT permittivity and Born charges with their ground state (3 atoms, 75 k-points, 600-point k-mesh for the field's response in a reduced basis, 32-point k-mesh for the exact exchange in that response): 3.7 min on 16 vCPUs (AMD EPYC).", "Together these used 62 vCPU-minutes."]}}